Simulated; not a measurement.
{"formula": "Ac2CuPdO6", "space_group": "P2_1/c", "property": "magnetic ground state among collinear orders", "method": {"name": "r²SCAN+U (U = 3 eV on Cu)", "program": "dft", "known_error": "It can choose the wrong order, or give one to a crystal that really has none, and on three antiferromagnets of divalent Cu in our tests, r²SCAN with a U made the strongest coupling 1.3 to 1.9 times the measured one."}, "notes": ["The moments are spins alone, and a site's is that within a sphere whose radius is about 0.4 of its atom's shortest bond.", "The values with spin–orbit coupling rest on a further run, with no atom moved and the spins started along c. All the others leave it out.", "In our tests on ten oxides and oxychlorides of divalent Cu, the gap in r²SCAN with a U missed measured ones by 0.4 eV on average, and was from 1.0 too narrow to 0.4 too wide.", "Where Cu is beyond divalent, the gap and the moments can be false: r²SCAN with a U gave both to LaCuO₃, whose films are paramagnetic metals (Wang et al., arXiv:2504.07369, 2025)."], "caution": "Some of these results are doubtful; see the notes after them.", "values": {"magnetic_order": "antiferromagnetic", "kind_of_order_is_decided_in_this_method": true, "net_moment_μB_per_formula_unit": 0.0, "site_moments_μB": {"Cu": [0.65, -0.65]}, "with_spin_orbit": {"sizes_of_spin_moments_μB": {"Cu": 0.65}}, "without_it_on_the_same_k_points": {"sizes_of_spin_moments_μB": {"Cu": 0.65}}, "list_of_orders": [{"order": "the ground state's order (spins opposed in none of the Cu–Cu pairs at 5.55 Å, all at 5.57 Å, all at 5.72 Å and none at 5.76 Å)", "energy_meV_per_magnetic_atom": -16.8}, {"order": "spins opposed in none of the Cu–Cu pairs at 5.55 Å, all at 5.57 Å, none at 5.72 Å and all at 5.76 Å", "energy_meV_per_magnetic_atom": -15.9}, {"order": "spins opposed in none of the Cu–Cu pairs at 5.55 Å, all at 5.57 Å, half at 5.72 Å and half at 5.76 Å", "energy_meV_per_magnetic_atom": -15.8}, {"order": "spins opposed in all of the Cu–Cu pairs at 5.55 Å, none at 5.57 Å, half at 5.72 Å and half at 5.76 Å", "energy_meV_per_magnetic_atom": -13.2}, {"order": "parallel spins", "energy_meV_per_magnetic_atom": 0}]}, "structure": {"cell": {"a": 5.568, "b": 5.543, "c": 10.011, "beta": 123.26}, "sites": [["Cu", "2a", 0, 0, 0], ["Pd", "2d", 0.5, 0, 0.5], ["Ac", "4e", 0.2427, 0.0258, 0.7493], ["O", "4e", 0.1813, 0.2177, 0.4677], ["O", "4e", 0.2504, 0.7132, 0.4691], ["O", "4e", 0.314, -0.0011, 0.2619]], "relaxed_in": "r²SCAN+U (U = 3 eV on Cu)", "starting_structure": "a calculated one from the Alexandria database"}, "ground_state": {"method": "r²SCAN+U", "program": "dft", "energy_above_hull_meV_per_atom": 0}, "notes_on_the_results": {"notes": ["By their coarse meshes of k-points, the list's energies can be several meV off.", "Spins are parallel out to 5.54 Å, and opposed in all of the Cu–Cu pairs at 5.57 Å and in all at 5.72 Å. The spins form alternating (1 0 −2) layers, 4.6 Å apart.", "This is the lowest state found from nine collinear starts. The list's distances and energies, per Cu, are from rougher runs with fewer k-points, on the structure relaxed from parallel spins. With the two compared states relaxed and with the full k-points, this state lies 18.0 meV per Cu below parallel spins. The list leaves out further states, from +0.2 up.", "The electrons with a U may settle in several states, and this is the lowest that a search found in this cell."]}}